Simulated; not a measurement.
{"formula": "ZrO2", "space_group": "P4/nbm", "property": "spin–orbit splittings at the band edges", "method": {"name": "r²SCAN with spin–orbit coupling", "program": "dft", "known_error": "In our tests on 11 semiconductors with no atom heavier than tellurium, r²SCAN's split-off energies were typically 5% under the measured ones (in Carrier and Wei, arXiv:cond-mat/0403409), while its gaps are usually too narrow, and its spin splittings have had only one test against measurement (Sakano et al., arXiv:1205.3005)."}, "notes": ["The bands, and so the gap, were made self-consistent with spin–orbit coupling, with no atom moved.", "The crystal has an inversion, which with time reversal keeps every level twofold, so no band's spins are split.", "Coordinates of k are in the reciprocal axes of the conventional cell.", "The remaining notes are on the crystal's structure and ground state.", "A real form can lie above another if it is made at high pressure or temperature. DFT can also misrank two forms, as r²SCAN puts rutile above anatase, and hcp Co above bcc.", "The gap in r²SCAN is typically 20 to 30% too narrow, by our tests."], "values": {"r²SCAN_gap_without_the_coupling_eV": 4.59, "r²SCAN_gap_with_the_coupling_eV": 4.59, "valence_top_at": "near k = (0.48, 0.04, 0.06)", "conduction_bottom_at": "Γ", "valence_spin_splitting_meV": 0, "valence_spin_splitting_coefficient_α_eV_Å": 0, "conduction_spin_splitting_meV": 0, "conduction_spin_splitting_coefficient_α_eV_Å": 0}, "measured": ["Measured on ZrO2 (phase not stated): band gap 5.8 eV.", "Measured on ZrO2 (phase not stated): band gap 5.8 eV (indirect)."], "structure": {"origin_choice": 2, "cell": {"a": 5.132, "c": 5.094}, "sites": [["Zr", "2a", 0.25, 0.25, 0], ["Zr", "2d", 0.75, 0.25, 0.5], ["O", "8m", 0.0314, 0.9686, 0.2443]], "relaxed_in": "r²SCAN", "starting_structure": "a calculated one from the Alexandria database"}, "ground_state": {"method": "r²SCAN", "program": "dft", "energy_above_hull_meV_per_atom": 36, "magnetic_order": "none"}, "notes_on_the_results": {"notes": ["Without the coupling, neither edge is a threefold level that lies clear of the other bands, so no split-off energy is given.", "The remaining notes are on the crystal's structure and ground state.", "The crystal lies 36 meV per atom above another structure of this formula, a measured one (COD 2300296) in space group P2_1/c."]}, "run_times": {"this_property": ["r²SCAN+SOC single point with band energies (12 atoms, 5×5×5 k-mesh, with a search for the band edges over many further k-points): 8 s on 16 vCPUs (Intel Xeon)."]}}